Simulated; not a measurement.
{"formula": "NaCuSc2Se4", "space_group": "Cmcm", "property": "relaxed structure and formation energy", "method": {"name": "r²SCAN", "program": "dft", "known_error": "On compounds other than oxides and halides in our tests, it missed measured formation enthalpies by 0.06 eV per atom and volumes by 1.6% on average. Its competing phases and elements may have used any of our builds. Put on one zero, their energies agreed within 0.13 meV per atom in nine of ten, but about one magnetic run in fifty ended in another state."}, "notes": ["A learned potential took the relaxation's first steps, and DFT finished it. No distortion of lower symmetry was looked for, except any that an order of spins or orbitals brings, so the crystal may be unstable against one.", "The hull is built from a list of measured and predicted phases of these elements, in the same method. Most of those were relaxed by a learned potential and then loosely by DFT, which in a few left the potential's cell as it was.", "In our tests the cohesive energies of 22 transition metals missed by 0.4 eV per atom on average, and a compound carries its elements' errors in proportion.", "A label such as Se1 counts that element's sites, in the structure's order.", "The formation energy is relative to bcc Na, fcc Cu, hcp Sc (ferromagnetic in r²SCAN, unlike the real metal; the moments lower that metal by about 40 meV per Sc atom) and trigonal Se.", "Our list of phases has no other structure of this formula, so none was compared.", "r²SCAN puts Cu's and Ag's filled d levels too high, so such a compound's gap is typically 0.6 to 1.1 eV too narrow, and can close."], "structure": {"cell": {"a": 3.872, "b": 13.002, "c": 13.766}, "sites": [["Na", "4c", 0, 0.1218, 0.25], ["Cu", "4c", 0, 0.8431, 0.25], ["Sc", "8f", 0, 0.3671, 0.0686], ["Se", "4a", 0, 0, 0], ["Se", "4c", 0, 0.451, 0.25], ["Se", "8f", 0, 0.2691, 0.6109]], "relaxed_in": "r²SCAN", "before_relaxation": {"source": "a calculated one from the Alexandria database", "space_group": "Cmcm", "cell": {"a": 3.886, "b": 13.08, "c": 13.867}, "sites": [["Na", "4c", 0, 0.1243, 0.25], ["Cu", "4c", 0, 0.8429, 0.25], ["Sc", "8f", 0, 0.3679, 0.0697], ["Se", "4a", 0, 0, 0], ["Se", "4c", 0, 0.4523, 0.25], ["Se", "8f", 0, 0.269, 0.6101]]}}, "values": {"formation_energy_eV_per_atom": -1.546, "energy_above_hull_meV_per_atom": 23, "cohesive_energy_eV_per_atom": 4.44, "band_gap_eV": 0.76, "gap_is_direct": false, "least_direct_gap_eV": 0.92, "density_g_per_cm3": 4.72, "volume_Å3_per_atom": 21.66, "magnetic_order": "none", "dimensions_of_bonding": 3, "is_polar": false, "nearest_neighbours_Å": {"Cu–Se": 2.39, "Sc–Se": 2.69, "Na–Se": 2.95}, "neighbours": {"Na": "6 Se (2 at 2.95 and 4 at 3.07 Å) [NaSe₆ trigonal prism]", "Cu": "4 Se (2 at 2.39 and 2 at 2.41 Å) and 4 Sc at 3.17 Å [CuSe₄ tetrahedron]", "Sc": "6 Se at 2.69 to 2.78 Å and 2 Cu at 3.17 Å [ScSe₆ octahedron, angles 84 to 94°]", "Se1": "4 Sc at 2.76 Å", "Se2": "2 Cu at 2.39 Å (108° apart), 2 Sc at 2.72 Å and 2 Na at 2.95 Å", "Se3": "1 Cu at 2.41 Å, 3 Sc (2 at 2.69 and 1 at 2.78 Å) and 2 Na at 3.07 Å"}, "shortest_distances_of_other_pairs_Å": {"Na–Cu": 3.47, "Na–Na": 3.87, "Cu–Cu": 3.87, "Sc–Sc": 3.87}, "lowest_mixture_of_other_formulas": [{"formula": "CuScSe2", "space_group": "C2/m", "share_of_atoms": 0.5, "formation_energy_eV_per_atom": -1.293, "structure_is_from": "the Materials Project"}, {"formula": "NaScSe2", "space_group": "R-3m", "share_of_atoms": 0.5, "formation_energy_eV_per_atom": -1.843, "structure_is_by_analogy": true}], "energy_above_that_mixture_meV_per_atom": 23}, "notes_on_the_results": {"notes": ["Through its 6 Se, Na shares faces with 2 Na, edges with 3 Cu and 2 Sc, and corners with 2 Cu and 12 Sc. Through its 4 Se, Cu shares edges with 3 Na and 4 Sc, and corners with 2 Na, 2 Cu (Cu–Se–Cu 108°) and 2 Sc. Through its 6 Se, Sc shares edges with 1 Na, 2 Cu and 5 Sc, and corners with 6 Na, 1 Cu and 3 Sc (Sc–Se–Sc 133 to 180°).", "No moments survive from a start with parallel spins.", "The band gap is indirect, from Γ to the zone-boundary point k = (0, 1, 0). The least direct gap lies at a point near k = (0, 0.67, 0). Here k is in the reciprocal axes of the conventional cell."]}, "run_times": {"relaxation_and_ground_state": ["The learned potential PET-MAD, first guess at the structure, which DFT may not use (16 atoms): 16 s on 4 vCPUs (AMD EPYC).", "r²SCAN single point, 2 runs (16 atoms): 19 s (24 k-points, spin-polarised) and 36 s (160 k-points) on 4 vCPUs (Intel Xeon).", "r²SCAN single point (16 atoms, 180 k-points): 13 s on 16 vCPUs (Intel Xeon).", "r²SCAN relaxation (16 atoms, 80 k-points, 5 steps): 16 s on 16 vCPUs (Intel Xeon).", "r²SCAN single point with band energies (16 atoms, 80 k-points, bands at 84 k-points): 17 s on 16 vCPUs (Intel Xeon).", "r²SCAN single point with band energies (16 atoms, 80 k-points, bands at 15 k-points): 2.5 min on 4 vCPUs (Intel Xeon).", "Together these used 27 vCPU-minutes."]}}